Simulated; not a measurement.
{"material": "amorphous Si₉₃La₇ oxide", "family": "silicate glasses and oxynitrides", "design": {"base": "Si", "second": "La", "second_percent": 7, "third": null, "third_percent": 0, "fourth": null, "fourth_percent": 0, "nitrogen": 0}, "nominal_atomic_percent": {"La": 2.36, "O": 66.27, "Si": 31.37}, "method": "One cell of this glass, which learned potentials quenched from the melt and DFT then relaxed. One cell's values scatter about the glass's. Springs kept the hot anions from pairing. So fast a quench leaves more disorder than a real glass has, and the composition may really crystallise or unmix. VASP then calculated the cells in r²SCAN+rVV10 at one k-point, without spin. A cell counts as relaxed if no force is over 0.15 eV/Å. A learned potential proposes how the ions follow a strain or a field, and directions in which it slides are pinned. That can leave one cell's modulus a fifth too high. The moduli are Voigt's averages, an upper bound. Neighbours are counted within 1.32 times the cation's usual distance to its three nearest anions, and their means are over the cations. The mean bond length averages each kind of bond's median. The formation energy is from the elements' crystals and molecules, whose runs had their own cutoff and k-meshes, with no correction. The electrons' responses are plain r²SCAN's. The spectrum is of independent electrons on a finer mesh, with the empty bands raised by HSE06's shift. Tauc's line is fitted where α is 30,000 to 200,000 per cm, and no gap is given where it ends well below the cells' lowest transitions. The index is at 633 nm, from ε∞ in a finite field, with that spectrum's dispersion.", "check_against_measurements": {"summary": "Against measurements on dense films and bulk glasses of oxides and oxynitrides, this method's mean error, and its root-mean-square error in a change, were: density 1% low and 5% (45 cases); Young's modulus 18% low and 21% (29 cases); index 1% high and 3% (34 cases); dielectric constant κ 3% low and 37% (76 cases); Tauc gap 13% low and 23% (31 cases, and 1 with no value). Over amorphous materials of all sorts, they were 1% high and 2% for 50 bond lengths, and 1% high and 13% for 53 coordination numbers. No formation energy or thermal conductivity was compared.", "properties": {"density": {"bar": "met", "least_change_taken_as_resolved": "12%"}, "Young's modulus": {"bar": "missed, with an error in a change of 21% (23% among films), against a bar of 11% and 64% for predicting no change", "least_change_taken_as_resolved": "26%"}, "refractive index": {"bar": "missed, with an error in a change of 4.1% among films, against a bar of 3.5% and 19% for predicting no change", "least_change_taken_as_resolved": "7%"}, "dielectric constant κ": {"bar": "missed, with an error in a change of 37% (45% among films), against a bar of 15% and 90% for predicting no change", "least_change_taken_as_resolved": "45%"}, "Tauc gap": {"bar": "missed, with an error in a change of 23%, against a bar of 9% and 39% for predicting no change", "least_change_taken_as_resolved": "26%"}, "mean bond length": {"bar": "missed, with an error in a change of 2.7% among films, against a bar of 2% and 22% for predicting no change", "least_change_taken_as_resolved": "4%"}, "mean coordination number": {"bar": "missed, with an error in a change of 13% (15% among films), against a bar of 10% and 69% for predicting no change", "least_change_taken_as_resolved": "17%"}}}, "atoms_in_the_cell": {"La": 2, "O": 67, "Si": 32}, "density_g_per_cm3": 2.28, "youngs_modulus_gpa": 63.723, "mean_coordination": 4.147, "mean_bond_length_angstrom": 1.698, "formation_energy_ev_per_atom": -3.013, "static_dielectric_constant": 4.094, "refractive_index": 1.454, "tauc_gap_ev": 7.116, "bulk_modulus_gpa": 36.216, "shear_modulus_gpa": 26.403, "electronic_dielectric_constant": 2.093, "hse06_gap_between_levels_at_gamma_ev": 6.567, "failures": [], "structure_from_the_learned_potential": {"cubic_cell_side_angstrom": 11.811, "positions_angstrom": {"La": [[10.275, 2.038, 10.454], [4.799, 2.177, 1.615]], "O": [[3.388, 11.671, 1.531], [4.633, 7.55, 3.834], [3.951, 2.092, 6.422], [1.372, 5.85, 0.647], [11.314, 0.307, 6.446], [0.29, 3.571, 0.032], [5.242, 6.703, 8.928], [5.833, 5.001, 10.901], [1.751, 9.912, 9.272], [2.846, 4.235, 5.358], [5.613, 7.74, 11.245], [2.277, 5.225, 7.791], [9.193, 1.706, 5.643], [3.181, 0.099, 8.076], [7.046, 3.514, 1.361], [1.314, 10.486, 0.559], [0.711, 0.457, 8.826], [3.847, 11.485, 4.268], [9.3, 4.186, 7.213], [10.79, 10.307, 8.353], [0.46, 1.156, 0.19], [0.854, 5.413, 9.96], [11.407, 2.975, 6.383], [8.172, 3.316, 3.766], [1.932, 1.884, 4.827], [1.438, 11.715, 3.21], [9.154, 1.808, 1.794], [6.244, 10.51, 4.31], [11.097, 3.411, 9.021], [1.823, 8.028, 11.097], [10.635, 5.727, 11.594], [5.309, 1.526, 8.635], [5.34, 8.966, 1.743], [9.546, 4.363, 1.759], [3.573, 6.145, 10.959], [7.3, 0.386, 9.901], [5.791, 7.17, 6.338], [8.418, 11.325, 2.967], [11.271, 1.463, 4.147], [5.236, 11.632, 6.538], [6.928, 1.147, 4.493], [1.048, 2.428, 2.374], [9.924, 0.9, 8.63], [4.702, 4.919, 7.04], [7.641, 2.767, 8.705], [3.241, 6.822, 5.925], [2.975, 9.454, 2.907], [2.82, 2.603, 0.454], [7.116, 5.278, 7.831], [6.393, 2.633, 10.952], [6.09, 0.396, 2.135], [8.721, 3.791, 11.13], [10.983, 11.13, 10.898], [11.293, 8.659, 10.223], [7.831, 5.724, 0.263], [7.098, 3.192, 6.163], [6.504, 10.179, 11.44], [10.735, 11.424, 1.665], [2.709, 0.084, 10.653], [3.902, 9.782, 11.574], [4.347, 9.295, 5.736], [1.145, 7.511, 8.518], [8.562, 11.694, 0.274], [8.804, 9.951, 10.153], [11.543, 5.461, 7.498], [3.301, 7.327, 1.49], [4.212, 2.647, 3.717]], "Si": [[0.339, 5.148, 11.44], [8.464, 3.235, 2.202], [4.933, 10.72, 5.244], [10.798, 1.646, 5.682], [4.42, 0.919, 7.415], [9.279, 5.063, 0.309], [3.223, 5.29, 6.499], [0.98, 1.422, 3.633], [3.318, 2.706, 5.043], [7.851, 2.336, 5.023], [4.519, 7.709, 5.455], [0.975, 5.904, 8.428], [1.06, 8.528, 9.765], [2.907, 11.061, 3.026], [2.095, 11.498, 9.178], [10.859, 3.981, 7.55], [10.401, 9.961, 9.885], [2.534, 6.863, 0.149], [9.198, 0.178, 1.734], [11.124, 0.06, 8.023], [1.29, 2.48, 0.778], [5.741, 6.047, 7.533], [7.773, 3.844, 7.487], [6.886, 11.726, 3.425], [7.074, 4.153, 11.56], [5.373, 9.16, 0.134], [7.761, 10.988, 10.872], [0.001, 11.426, 0.452], [2.849, 10.941, 0.143], [4.071, 8.299, 2.522], [5.108, 6.389, 10.51], [6.61, 1.83, 9.547]]}}, "structure_relaxed_by_dft": {"cubic_cell_side_angstrom": 11.788, "positions_angstrom": {"La": [[10.255, 2.006, 10.446], [4.796, 2.206, 1.574]], "O": [[3.369, 11.672, 1.533], [4.629, 7.54, 3.842], [3.934, 2.1, 6.404], [1.368, 5.823, 0.668], [11.289, 0.298, 6.426], [0.266, 3.555, 0.033], [5.184, 6.685, 8.903], [5.853, 4.982, 10.842], [1.755, 9.896, 9.268], [2.847, 4.235, 5.32], [5.593, 7.714, 11.219], [2.289, 5.178, 7.776], [9.149, 1.684, 5.658], [3.16, 0.105, 8.049], [7.052, 3.515, 1.367], [1.314, 10.448, 0.557], [0.696, 0.459, 8.819], [3.808, 11.479, 4.293], [9.282, 4.194, 7.208], [10.778, 10.271, 8.328], [0.463, 1.138, 0.192], [0.888, 5.384, 9.948], [11.371, 2.96, 6.378], [8.202, 3.317, 3.771], [1.895, 1.887, 4.827], [1.416, 11.694, 3.204], [9.152, 1.812, 1.773], [6.209, 10.502, 4.294], [11.073, 3.401, 9.02], [1.842, 7.996, 11.08], [10.626, 5.737, 11.55], [5.27, 1.545, 8.639], [5.352, 8.942, 1.743], [9.554, 4.368, 1.746], [3.575, 6.084, 10.974], [7.275, 0.38, 9.861], [5.792, 7.169, 6.334], [8.381, 11.308, 2.951], [11.215, 1.466, 4.128], [5.236, 11.624, 6.543], [6.892, 1.17, 4.455], [1.03, 2.43, 2.363], [9.891, 0.883, 8.615], [4.715, 4.901, 7.002], [7.615, 2.772, 8.691], [3.243, 6.813, 5.938], [2.986, 9.451, 2.899], [2.808, 2.612, 0.432], [7.107, 5.286, 7.842], [6.393, 2.617, 10.948], [6.055, 0.394, 2.1], [8.721, 3.79, 11.101], [10.967, 11.09, 10.872], [11.284, 8.62, 10.199], [7.822, 5.723, 0.262], [7.079, 3.209, 6.15], [6.496, 10.152, 11.405], [10.706, 11.391, 1.662], [2.709, 0.096, 10.636], [3.897, 9.766, 11.563], [4.33, 9.291, 5.744], [1.178, 7.483, 8.501], [8.546, 11.688, 0.252], [8.787, 9.918, 10.119], [11.534, 5.443, 7.493], [3.305, 7.306, 1.504], [4.175, 2.609, 3.683]], "Si": [[0.343, 5.131, 11.419], [8.476, 3.241, 2.2], [4.912, 10.718, 5.248], [10.757, 1.634, 5.67], [4.401, 0.935, 7.405], [9.276, 5.072, 0.297], [3.226, 5.267, 6.478], [0.954, 1.426, 3.623], [3.295, 2.692, 5.017], [7.826, 2.337, 5.015], [4.513, 7.708, 5.462], [0.998, 5.876, 8.416], [1.08, 8.502, 9.749], [2.896, 11.059, 3.028], [2.089, 11.486, 9.166], [10.838, 3.967, 7.548], [10.388, 9.92, 9.858], [2.535, 6.83, 0.17], [9.173, 0.181, 1.722], [11.098, 0.05, 8.003], [1.28, 2.472, 0.768], [5.73, 6.041, 7.521], [7.756, 3.851, 7.48], [6.847, 11.715, 3.398], [7.078, 4.146, 11.535], [5.368, 9.139, 0.131], [7.749, 10.962, 10.833], [11.787, 11.387, 0.455], [2.843, 10.924, 0.149], [4.077, 8.29, 2.525], [5.092, 6.361, 10.486], [6.589, 1.828, 9.53]]}}, "run_times": ["melt and quench on the learned potential PET-MAD-S 1.6, 6 runs (98 to 101 atoms): 2,945 to 5,083 s each on 4 vCPUs (AMD EPYC, Intel Xeon).", "r²SCAN+rVV10 relaxation in VASP, 6 runs (98 to 101 atoms): 247 to 1,398 s each on 16 vCPUs (AMD EPYC, Intel Xeon).", "r²SCAN response to a field in VASP, 4 runs (98 to 101 atoms): 908 to 2,475 s each on 16 vCPUs (AMD EPYC, Intel Xeon).", "r²SCAN+rVV10 force constants in VASP, 4 runs (98 to 101 atoms): 487 to 1,008 s each on 16 vCPUs (AMD EPYC, Intel Xeon).", "r²SCAN+rVV10 elastic constants in VASP, 6 runs (98 to 101 atoms): 761 to 1,319 s each on 16 vCPUs (AMD EPYC, Intel Xeon).", "HSE06 levels in VASP, 4 runs (98 to 101 atoms): 157 to 538 s each on 16 vCPUs (AMD EPYC, Intel Xeon).", "r²SCAN optical spectrum in VASP, 4 runs (98 to 101 atoms): 435 to 1,452 s each on 16 vCPUs (AMD EPYC, Intel Xeon)."]}